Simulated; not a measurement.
{"formula": "LaPtSb", "space_group": "P3m1", "property": "optical response and colour of a metal", "method": {"name": "r²SCAN+rVV10", "program": "dft", "known_error": "In our tests on 21 metals, its reflectance near 633 nm missed the measured one by 4 percentage points in the median, but by 19 to 28 in copper, TiN and AuAl₂, and in an earlier test by 38 in VN."}, "notes": ["The spectrum is that of independent particles, without local fields or spin–orbit coupling. The free electrons' damping isn't calculated, but taken as 0.1 eV. The transitions between bands are smeared by 0.1 eV, and their lifetimes, which would smooth peaks and dips, are left out.", "A reflectance is a flat surface's at normal incidence, and the colour is that of its mirror reflection in daylight. They and ε are means over polarisations. The film is free-standing and has that mean ε, and the sunlight is AM1.5G. The sphere is far smaller than the wavelength, and a value for a range is a mean over photon energy. The dip is the lowest clear local minimum from 390 to 750 nm, and its place is only rough.", "r²SCAN+rVV10 misplaces the f levels of La, so the transitions from or to them are unreliable.", "The lowest plasmon is taken as the first energy at which ε₁ rises through zero with an ε₂ under 2, or under 5 if that zero is sharp. The strongest peak of energy loss can lie far higher. Over 8 eV ε₁ often grazes zero, so the plasmon can be many eV wide, and another zero could have counted. Its energy hasn't been tested against measurement."], "caution": "The crystal's structure or ground state is in some doubt; see the notes after the results.", "values": {"unscreened_plasma_energy_of_free_electrons_eV": 2.66, "least_unscreened_plasma_energy_over_polarisations_eV": 2.35, "polarisation_of_plasmon_and_onset": "across c", "lowest_plasmon_eV": 12.74, "interband_onset_eV": null, "reflectance_percent": {"450 nm": 44, "550 nm": 41, "633 nm": 39, "650 nm": 40}, "permittivity_at_633_nm": {"ε1": 5.1, "ε2": 12}, "dip_in_reflectance": {"wavelength_nm": 620, "reflectance_percent": 38}, "interband_ε2": {"0.5 eV": 13, "0.75 eV": 7.8, "1 eV": 5.2, "1.25 eV": 11, "1.5 eV": 33, "2 eV": 11, "3 eV": 12, "5 eV": 8.9}, "colour_CIELAB": {"L*": 70, "a*": -2, "b*": -3, "C*": 4}, "sunlight_absorbed_by_an_opaque_piece_percent": 55, "daylight_through_a_10_nm_film_percent": 32, "width_of_hyperbolic_range_eV": 0.0, "absorption_of_a_small_sphere_in_water_um2_per_um3": {"400 to 700 nm": 14, "700 to 1350 nm": 3.4}, "mean_interband_ε2_from_800_to_2500_nm": 13}, "structure": {"cell": {"a": 4.55, "c": 4.227}, "sites": [["La", "1a", 0, 0, 0], ["Pt", "1b", "1/3", "2/3", 0.4588], ["Sb", "1c", "2/3", "1/3", 0.5103]], "relaxed_in": "r²SCAN+rVV10", "starting_structure": "a calculated one from the Alexandria database"}, "ground_state": {"method": "r²SCAN+rVV10", "program": "dft", "energy_above_hull_meV_per_atom": 14, "magnetic_order": "none"}, "notes_on_the_results": {"notes": ["The free electrons' plasma energy is 2.66 eV (2.8 across c and 2.4 along c). The plasmon is given for light polarised across c, where the crystal conducts best. That polarisation's ε₁ first rises through zero at 0.65 eV, but with an ε₂ of 18 that is too damped to count as a plasmon. The lowest zero that is sharp, or has little loss, is the plasmon at 12.74 eV. By axis, the lowest plasmons are: none under 8 eV (a zero at 0.65 eV is too damped) across c and 0.55 eV along c.", "Up to 8 eV, the mean ε₂ of the transitions between bands has local peaks of 33 at 1.5 eV and 16 at 2.6 eV. For light polarised across c, the ε₂ of the transitions between bands is already over 1 at 0.3 eV, the lowest energy that is looked at, so no onset is given. A clear window, in which it stays under 1 just above the plasmon, is looked for only where the plasmon lies under 5 eV.", "At 633 nm, by axis, ε is 5.0 + 13i across c and 5.2 + 7.8i along c. Depending on the polarisation, it reflects 42% across c and 32% along c, a contrast of 11 points by the unrounded values.", "Between 0.5 and 5 eV, a small sphere of it in water absorbs with its most prominent peak at 1.87 eV, where its cross-section for each volume is 13 μm² per μm³ and ε is 3.1 + 9.3i for the polarisation that absorbs most. By 5 eV that cross-section has risen further, to 48. The sphere's plasmon needs ε₁ near −3.5 and a small ε₂.", "From 5.14 eV to 7.49 eV, ε₁ is negative for one polarisation and positive for another, and that is the widest of several such stretches. But to count as hyperbolic it has to be larger in size than ε₂ in both, and no such range is 0.05 eV wide. Within that stretch it comes nearest at 6.80 eV, where ε is −2.1 + 6.2i across c and 1.7 + 6.0i along c.", "The remaining notes are on the crystal's structure and ground state.", "The crystal lies 14 meV per atom above another structure of this formula, one built by analogy with a form of PrPtSb, in space group P6_3mc."]}, "run_times": {"this_property": ["r²SCAN+rVV10 single point with independent-particle optics (3 atoms, 900 k-points, 450-point k-mesh for the optics, 62 bands, k·p interpolation between the k-points): 38 s on 4 vCPUs (Intel Xeon)."]}}